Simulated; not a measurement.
{"formula": "C16H12F4N2", "space_group": "P2_1/c", "property": "relaxed structure and formation energy", "method": {"name": "r²SCAN+rVV10", "program": "dft", "known_error": "On molecular and organic crystals with hydrogen in our tests, none with a Hubbard U, it put 14 formation energies 0.1 eV per atom below their measured enthalpies, and made volumes 5% too small, on average. Its competing phases and elements may have used any of our builds. Put on one zero, their energies agreed within 0.13 meV per atom in nine of ten, but about one magnetic run in fifty ended in another state."}, "notes": ["A learned potential took the relaxation's first steps, and DFT finished it. No distortion of lower symmetry was looked for, except any that an order of spins or orbitals brings, so the crystal may be unstable against one.", "The hull is built from a list of measured and predicted phases of these elements, in the same method. Most of those were relaxed by a learned potential and then loosely by DFT, which in a few left the potential's cell as it was.", "The formation energy leaves out zero-point energy, which matters with so much hydrogen.", "The cohesive energy is relative to free atoms, and not to free molecules.", "An organic compound can lie far above the hull and still keep, since its bonds change only over high barriers.", "The groups are judged by their atoms' distances, and leave out bonds to metals.", "A label such as C1 counts that element's sites, in the structure's order.", "The formation energy is relative to graphite, H₂ molecules, N₂ molecules and F₂ molecules.", "Our list of phases has no other structure of this formula, so none was compared.", "In a crystal of molecules, the gap in r²SCAN+rVV10 was typically 35 to 45% narrower than by G₀W₀ in our tests."], "values": {"formation_energy_eV_per_atom": -0.226, "energy_above_hull_meV_per_atom": 349, "cohesive_energy_eV_per_atom": 5.07, "band_gap_eV": 3.42, "gap_is_direct": false, "least_direct_gap_eV": 3.43, "density_g_per_cm3": 1.58, "volume_Å3_per_atom": 9.52, "magnetic_order": "none", "covalent_groups_of_non_metals_per_formula_unit": {"C16H12F4N2": 1}, "dimensions_of_bonding": 0, "is_polar": false, "nearest_neighbours_Å": {"C–H": 1.08, "C–N": 1.27, "C–F": 1.34, "C–C": 1.38}, "neighbours": {"C1": "2 H at 1.10 Å (108° apart), 1 N at 1.44 Å and 1 C at 1.53 Å (N–C–C 110°)", "C2": "1 H at 1.10 Å, 1 N at 1.27 Å and 1 C at 1.46 Å (N–C–C 124°)", "C3 and C6": "1 F at 1.34 to 1.35 Å and 2 C at 1.38 to 1.40 Å", "C4": "3 C (2 at 1.40 and 1 at 1.46 Å)", "C5, C7 and C8": "1 H at 1.08 to 1.09 Å and 2 C at 1.38 to 1.39 Å (C–C–C 118 to 121°)", "H1, H2, H3, H4, H5 and H6": "1 C at 1.08 to 1.10 Å", "N": "2 C at 1.27 and 1.44 Å (116° apart)", "F1 and F2": "1 C at 1.34 to 1.35 Å"}, "lowest_mixture_of_other_formulas": [{"formula": "NH4HF2", "space_group": "Pmna", "share_of_atoms": 0.471, "formation_energy_eV_per_atom": -1.183, "structure_is_from": "the Materials Project"}, {"formula": "C", "share_of_atoms": 0.456}, {"formula": "CH4", "space_group": "I-43m", "share_of_atoms": 0.073, "formation_energy_eV_per_atom": -0.258, "structure_is_from": "the Materials Project"}], "energy_above_that_mixture_meV_per_atom": 349}, "structure": {"cell": {"a": 7.047, "b": 10.424, "c": 10.005, "beta": 118.28}, "sites": [["C", "4e", 0.1096, 0.0237, 0.0609], ["C", "4e", 0.1947, 0.0422, 0.3133], ["C", "4e", 0.2232, 0.6235, 0.0094], ["C", "4e", 0.2429, 0.0014, 0.4656], ["C", "4e", 0.2613, 0.6556, 0.154], ["C", "4e", 0.3088, 0.0928, 0.5815], ["C", "4e", 0.3224, 0.559, 0.2623], ["C", "4e", 0.3464, 0.0669, 0.7272], ["H", "4e", 0.1112, 0.1287, 0.0646], ["H", "4e", 0.189, 0.1465, 0.297], ["H", "4e", 0.2316, 0.5072, 0.5293], ["H", "4e", 0.2384, 0.7539, 0.1799], ["H", "4e", 0.3521, 0.5834, 0.3758], ["H", "4e", 0.3962, 0.1435, 0.8102], ["N", "4e", 0.1597, 0.5344, 0.705], ["F", "4e", 0.1608, 0.7178, 0.9056], ["F", "4e", 0.3402, 0.2136, 0.5481]], "relaxed_in": "r²SCAN+rVV10", "before_relaxation": {"source": "a measured one from the Crystallography Open Database", "space_group": "P2_1/c", "cell": {"a": 7.33, "b": 10.541, "c": 10.125, "beta": 118.76}, "sites": [["C", "4e", 0.1092, 0.0156, 0.0589], ["C", "4e", 0.1974, 0.038, 0.3106], ["C", "4e", 0.2177, 0.6205, 0.0086], ["C", "4e", 0.2416, 0.0011, 0.4633], ["C", "4e", 0.2551, 0.6495, 0.152], ["C", "4e", 0.3089, 0.0917, 0.5772], ["C", "4e", 0.3196, 0.5537, 0.2581], ["C", "4e", 0.3477, 0.0685, 0.722], ["H", "4e", 0.1273, 0.1088, 0.0683], ["H", "4e", 0.2036, 0.1256, 0.2913], ["H", "4e", 0.2088, 0.5191, 0.5283], ["H", "4e", 0.2369, 0.7336, 0.1775], ["H", "4e", 0.3451, 0.5721, 0.3574], ["H", "4e", 0.3922, 0.1345, 0.7948], ["N", "4e", 0.1519, 0.5385, 0.7038], ["F", "4e", 0.1522, 0.715, 0.906], ["F", "4e", 0.3399, 0.2112, 0.5415]]}}, "measured": ["Measured at 150 K: a = 7.330 Å, b = 10.541 Å, c = 10.125 Å and β = 118.76° (Khaledi et al., Acta Crystallographica E, 2011; COD 2232470). The relaxed volume is 5.6% smaller. In the measured cell, the relaxed fractional coordinates put every atom but H within 0.09 Å of its measured place, and every H within 0.27 Å. A measured place of H is often rough, above all where it was found with X-rays, which hardly see H and put it too near the atom that it is bonded to."], "notes_on_the_results": {"notes": ["Its volume ends 6% smaller than in the measured structure from which it began. The calculation leaves out thermal and zero-point expansion.", "The strongest bonds, judged by their lengths, form separate C₁₆H₁₂N₂F₄ groups, and the shortest contact between those is H–H at 2.22 Å. Between atoms other than H it is C–F at 3.20 Å.", "No moments survive from a start with parallel spins.", "The band gap is indirect, from a point near k = (0.39, 0.03, −0.41) to a point near k = (0.05, 0, −0.45). The least direct gap lies at a point near k = (0.11, 0.02, −0.44). Here k is in the reciprocal axes of the conventional cell."]}, "run_times": {"relaxation_and_ground_state": ["The learned potential PET-MAD, first guess at the structure, which DFT may not use (68 atoms): 65 s on 4 vCPUs (AMD EPYC).", "r²SCAN+rVV10 single point (68 atoms, 16 k-points, spin-polarised): 14 s on 16 vCPUs (AMD EPYC).", "r²SCAN+rVV10 relaxation, 3 runs (68 atoms): from 24 s (20 k-points, 2 steps) to 1.8 min (16 k-points, 20 steps) on 16 vCPUs (Intel Xeon), summing to 2.6 min.", "r²SCAN+rVV10 single point with band energies, 3 runs (68 atoms, 20 k-points): from 37 s (bands at 37 k-points) to 59 s (bands at 75 k-points) on 16 vCPUs (Intel Xeon), summing to 2.5 min.", "Together these used 89 vCPU-minutes."]}}